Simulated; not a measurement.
{"material": "amorphous PrYO₃ on Ge", "family": "amorphous insulators on silicon, germanium and other cubic channels", "design": {"channel": "Ge", "host": "Y", "guest": "Pr", "share": 0.5, "nitrogen": 0}, "what": "one cell of amorphous PrYO₃", "formula": "Pr19Y19O57", "method": "Quenched from the melt with the learned potential PET-MAD, which also gave the vibrations, and relaxed with its cell in r²SCAN (our DFT code). The gap with vibrations is from one snapshot, so its difference from the gap at rest is noisy. A gap is at Γ. It passes over one filled level for every 20 anions, and up to as many empty ones that are spread over fewer than ten atoms. The optical permittivity is from r²SCAN in VASP.", "check_against_measurements": {"summary": "This method failed its check, against internal photoemission from one group on 12 channels and photoemission from seven groups on silicon. Between channels, a change in the insulator's conduction edge over the channel's valence edge was 0.68 eV off (root mean square), where 0.5 was allowed and predicting no change gives 0.70. A change of insulator was 0.69 eV off for electrons, against 0.64, and 0.87 for holes, against 0.92. Without silica, both were about twice as far off as predicting no change. Against internal photoemission, the conduction edges of insulators other than silica lay 0.5 eV too low on silicon, on average, and 0.5 eV too high on germanium. Barriers for holes were 0.7 eV too high on average, and Al₂O₃'s and HfO₂'s on silicon 0.9 to 2.3 eV too high. Nine of the alloy channels weren't compared, SiGe among them. The channel's gap, which the barrier for electrons subtracts, is unchecked, as are the density, the permittivity and the bonds.", "properties": {}}, "known_limit": "Where our DFT code holds a lanthanide's 4f shell in the core, it uses pslibrary's PAW files with an added f projector. That projector was set by agreement with VASP, so a repeat in VASP isn't wholly independent.", "caveats": ["The learned potential treated Pr as La. DFT has Pr with its 4f shell in the core, so the edges leave out any 4f levels.", "By our own rule, a cell is partly crystallised if its cations' strongest Bragg peak is over half a perfect crystal's. Glassy ones have 0.15 to 0.4 of it, and some lie between.", "The hybrid's gaps of these glasses can miss those of real films by about 2 eV either way. Silica's is 9.9 eV against a measured 8.9 (Afanas'ev and Stesmans, 2000)."], "quench_ps": 13.8, "partly_crystallised": true, "density_g_cm3": 5.729, "optical_permittivity_zz": 4.024, "gap_ev": {"r2scan": 3.841, "hse06": 4.824, "dielectric_dependent_pbe0": 5.544, "dielectric_dependent_pbe0_with_vibrations": 5.137}, "cations": {"Pr": {"anions_around": 6.421, "median_bond_angstrom": 2.437}, "Y": {"anions_around": 6.0, "median_bond_angstrom": 2.271}}, "largest_force_left_ev_angstrom": 0.018, "structure_from_learned_potential": {"lattice_angstrom": [[11.65, 0.0, 0.0], [0.0, 11.65, 0.0], [0.0, 0.0, 11.65]], "sites_fractional": [["O", 0.6034, 0.9211, 0.1921], ["Pr", 0.7954, 0.9439, 0.2376], ["Y", 0.0321, 0.7292, 0.1239], ["O", 0.1902, 0.157, 0.3992], ["Y", 0.7711, 0.771, 0.6011], ["Y", 0.4751, 0.5741, 0.5487], ["O", 0.6175, 0.9854, 0.8849], ["O", 0.8058, 0.0247, 0.0575], ["Pr", 0.5471, 0.2981, 0.62], ["O", 0.6508, 0.6984, 0.0218], ["Pr", 0.2445, 0.8662, 0.9383], ["Y", 0.4346, 0.1572, 0.3503], ["Y", 0.9994, 0.174, 0.378], ["O", 0.9639, 0.8248, 0.9761], ["O", 0.8152, 0.1244, 0.3264], ["Pr", 0.4962, 0.4402, 0.2736], ["O", 0.9364, 0.2213, 0.9338], ["Pr", 0.2423, 0.5251, 0.0497], ["Y", 0.2608, 0.1904, 0.8581], ["O", 0.1989, 0.0578, 0.9821], ["O", 0.1229, 0.839, 0.7748], ["O", 0.6527, 0.6266, 0.5887], ["O", 0.4366, 0.8375, 0.0226], ["O", 0.7997, 0.4182, 0.2882], ["Pr", 0.273, 0.1176, 0.5805], ["O", 0.1764, 0.3741, 0.6053], ["Y", 0.7409, 0.5671, 0.1363], ["Y", 0.237, 0.3601, 0.4261], ["Pr", 0.5197, 0.3484, 0.9526], ["O", 0.3912, 0.5925, 0.1713], ["O", 0.1333, 0.5813, 0.2127], ["Y", 0.4478, 0.8662, 0.4993], ["O", 0.5776, 0.2324, 0.2714], ["Pr", 0.7439, 0.056, 0.5094], ["Pr", 0.7694, 0.8564, 0.9287], ["O", 0.3828, 0.2161, 0.0064], ["Pr", 0.191, 0.9402, 0.2951], ["O", 0.6182, 0.8843, 0.6202], ["O", 0.2057, 0.3724, 0.884], ["Pr", 0.2225, 0.2069, 0.1466], ["O", 0.9737, 0.8285, 0.5886], ["O", 0.0771, 0.6029, 0.9669], ["O", 0.8827, 0.6166, 0.5035], ["O", 0.9891, 0.871, 0.2521], ["Y", 0.9845, 0.4616, 0.2296], ["Y", 0.7357, 0.5175, 0.4338], ["O", 0.5697, 0.4327, 0.463], ["O", 0.4096, 0.7932, 0.334], ["O", 0.2032, 0.8093, 0.1419], ["O", 0.8745, 0.9979, 0.8135], ["O", 0.3487, 0.0539, 0.2181], ["Y", 0.0065, 0.9878, 0.6885], ["O", 0.0556, 0.1024, 0.2051], ["Y", 0.5256, 0.0143, 0.727], ["Pr", 0.7412, 0.5094, 0.7469], ["O", 0.6298, 0.2, 0.0114], ["O", 0.6136, 0.4254, 0.1052], ["O", 0.1141, 0.6122, 0.6716], ["O", 0.3699, 0.7198, 0.6016], ["O", 0.3375, 0.5235, 0.4196], ["O", 0.9358, 0.4908, 0.7848], ["O", 0.4892, 0.0522, 0.5041], ["O", 0.8115, 0.7156, 0.7809], ["Pr", 0.9917, 0.458, 0.586], ["Y", 0.0011, 0.3968, 0.9434], ["O", 0.4115, 0.177, 0.7414], ["Pr", 0.9944, 0.0478, 0.01], ["Pr", 0.4896, 0.7387, 0.8622], ["Pr", 0.5059, 0.0378, 0.0627], ["O", 0.04, 0.3619, 0.387], ["Pr", 0.7421, 0.2628, 0.1735], ["O", 0.6665, 0.1382, 0.6716], ["O", 0.1044, 0.3709, 0.107], ["O", 0.7899, 0.4084, 0.5898], ["Y", 0.9568, 0.7581, 0.4039], ["O", 0.1507, 0.1024, 0.7327], ["O", 0.3338, 0.6329, 0.8911], ["Y", 0.0029, 0.6887, 0.8147], ["O", 0.6544, 0.3433, 0.8118], ["O", 0.4638, 0.4712, 0.7021], ["O", 0.6269, 0.6143, 0.2825], ["Y", 0.2733, 0.6606, 0.3106], ["O", 0.897, 0.6435, 0.2312], ["O", 0.1438, 0.7544, 0.4127], ["Pr", 0.263, 0.4965, 0.7385], ["O", 0.392, 0.8965, 0.7957], ["O", 0.7912, 0.8699, 0.4319], ["Pr", 0.7558, 0.1616, 0.8571], ["O", 0.8711, 0.4444, 0.0671], ["O", 0.2686, 0.9316, 0.5114], ["Y", 0.1841, 0.7771, 0.6004], ["O", 0.3863, 0.269, 0.4993], ["O", 0.3357, 0.3164, 0.2643], ["Y", 0.518, 0.7505, 0.1788], ["O", 0.9388, 0.0952, 0.5412]]}, "structure_after_r2scan": {"lattice_angstrom": [[11.835, -0.011, -0.174], [-0.011, 11.96, 1.021], [-0.174, 1.021, 10.898]], "sites_fractional": [["O", 0.5805, 0.9252, 0.191], ["Pr", 0.7657, 0.9669, 0.231], ["Y", 0.037, 0.746, 0.1045], ["O", 0.194, 0.1702, 0.4006], ["Y", 0.7587, 0.7848, 0.6316], ["Y", 0.4833, 0.5817, 0.5422], ["O", 0.616, 0.9982, 0.8965], ["O", 0.8128, 0.0046, 0.0239], ["Pr", 0.5323, 0.2977, 0.6289], ["O", 0.6262, 0.7202, 0.0057], ["Pr", 0.2283, 0.8948, 0.9163], ["Y", 0.4542, 0.1396, 0.3672], ["Y", 0.0126, 0.1921, 0.3557], ["O", 0.9907, 0.8776, 0.9247], ["O", 0.822, 0.1354, 0.3034], ["Pr", 0.4911, 0.4521, 0.2793], ["O", 0.9334, 0.2109, 0.9222], ["Pr", 0.2446, 0.53, 0.0703], ["Y", 0.2409, 0.2061, 0.8364], ["O", 0.2085, 0.0675, 0.001], ["O", 0.1385, 0.843, 0.7347], ["O", 0.6714, 0.6297, 0.5841], ["O", 0.4142, 0.8536, 0.9936], ["O", 0.7947, 0.4389, 0.28], ["Pr", 0.2685, 0.071, 0.6015], ["O", 0.2006, 0.3413, 0.66], ["Y", 0.7289, 0.5694, 0.1019], ["Y", 0.2417, 0.3472, 0.4433], ["Pr", 0.5085, 0.3727, 0.9383], ["O", 0.3818, 0.621, 0.178], ["O", 0.1298, 0.5921, 0.2251], ["Y", 0.4693, 0.8518, 0.5278], ["O", 0.5792, 0.2596, 0.3191], ["Pr", 0.7626, 0.0743, 0.5153], ["Pr", 0.764, 0.8565, 0.9168], ["O", 0.3724, 0.2403, 0.9785], ["Pr", 0.2092, 0.9573, 0.2774], ["O", 0.5926, 0.8281, 0.7055], ["O", 0.1768, 0.3702, 0.9422], ["Pr", 0.2276, 0.232, 0.1373], ["O", 0.9533, 0.7939, 0.6149], ["O", 0.1341, 0.674, 0.9544], ["O", 0.9289, 0.5952, 0.4234], ["O", 0.9482, 0.8649, 0.2208], ["Y", 0.9763, 0.4865, 0.2648], ["Y", 0.7438, 0.5288, 0.4354], ["O", 0.5768, 0.4459, 0.4757], ["O", 0.4387, 0.7417, 0.3861], ["O", 0.202, 0.8274, 0.146], ["O", 0.8053, 0.9492, 0.7122], ["O", 0.3628, 0.0812, 0.2161], ["Y", 0.9943, 0.961, 0.7023], ["O", 0.0746, 0.0968, 0.2113], ["Y", 0.5356, 0.0096, 0.7225], ["Pr", 0.7654, 0.4982, 0.7725], ["O", 0.6207, 0.1909, 0.0398], ["O", 0.588, 0.4425, 0.1023], ["O", 0.1304, 0.6135, 0.6563], ["O", 0.3815, 0.6864, 0.6503], ["O", 0.3308, 0.5149, 0.4435], ["O", 0.9643, 0.4972, 0.7984], ["O", 0.5522, 0.0173, 0.5014], ["O", 0.8186, 0.6901, 0.8148], ["Pr", 0.0128, 0.4568, 0.5957], ["Y", 0.9803, 0.3705, 0.9708], ["O", 0.3979, 0.1326, 0.7622], ["Pr", 0.0031, 0.0407, 0.0306], ["Pr", 0.4685, 0.7334, 0.8573], ["Pr", 0.4734, 0.0522, 0.0367], ["O", 0.0521, 0.3633, 0.4259], ["Pr", 0.7241, 0.2888, 0.1795], ["O", 0.6629, 0.1513, 0.6669], ["O", 0.0332, 0.3443, 0.1699], ["O", 0.8239, 0.4254, 0.6042], ["Y", 0.9589, 0.7761, 0.4173], ["O", 0.143, 0.068, 0.7593], ["O", 0.3838, 0.548, 0.9189], ["Y", 0.0121, 0.6812, 0.7944], ["O", 0.6466, 0.339, 0.8046], ["O", 0.4512, 0.447, 0.7085], ["O", 0.6338, 0.6172, 0.265], ["Y", 0.268, 0.6705, 0.3166], ["O", 0.9003, 0.6285, 0.1184], ["O", 0.1458, 0.7812, 0.409], ["Pr", 0.2717, 0.4953, 0.7542], ["O", 0.3738, 0.9024, 0.7155], ["O", 0.787, 0.8824, 0.4412], ["Pr", 0.7378, 0.1639, 0.8745], ["O", 0.8031, 0.4246, 0.9995], ["O", 0.307, 0.9352, 0.4736], ["Y", 0.2198, 0.7762, 0.5975], ["O", 0.3879, 0.2297, 0.5061], ["O", 0.3119, 0.368, 0.2385], ["Y", 0.5185, 0.7557, 0.1757], ["O", 0.9612, 0.0847, 0.5324]]}, "run_times": ["r²SCAN and HSE06 on the channel's crystal in our DFT code (8 atoms): 44 s on 16 vCPUs (Intel Xeon).", "melt, quench and vibrations of the glass with PET-MAD, 6 runs (95 atoms): 1,879 to 1,915 s each on 4 vCPUs (AMD EPYC).", "r²SCAN relaxation of the glass in our DFT code, 6 runs (95 atoms): 164 to 748 s each on 16 vCPUs (AMD EPYC, Intel Xeon).", "levels of the glass in our DFT code, once with HSE06 and twice with dielectric-dependent PBE0, 6 runs (95 atoms): 259 to 414 s each on 16 vCPUs (AMD EPYC).", "melt and quench of the insulator on the channel with PET-MAD, 10 runs (219 atoms): 438 to 1,446 s each on 16 vCPUs (AMD EPYC, Intel Xeon).", "r²SCAN relaxation of the stack in our DFT code, 10 runs (219 atoms): 310 to 546 s each on 16 vCPUs (AMD EPYC, Intel Xeon)."]}